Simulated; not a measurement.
{"material": "HfSi₂ on GaP(001)", "family": "semiconductors under one contact", "design": {"semiconductor": "GaP", "face": "(001)", "contact": "HfSi2"}, "name": "HfSi₂ on GaP(001)", "semiconductor": "GaP", "semiconductor_face": "(001)", "contact": "HfSi2", "contact_structure": "C49", "contact_space_group": "Cmcm", "spin": "none, so any magnetic order is left out", "terminating_element": null, "segregated_element": null, "method": "Periodic cells of alternating semiconductor and contact, each with two interfaces and its own orientation of the contact, which takes the strain. The learned potential PET-MAD chose each cell's endings and arrangement. Our DFT code then relaxed all but the semiconductor's middle in r²SCAN (PAW, 480 eV). A barrier joins r²SCAN's Fermi level to the bulk's HSE06 band edges through the electrostatic potential in that middle, with spin–orbit coupling in the valence edge. It and the interface energy are means of the cell's two interfaces. The interface energy is against the bulk semiconductor and the strained contact, whose strain energy is the learned potential's, at the chemical potentials given, which are in the middle of any range that is left free, and against the pure element for any added atoms. That with no reservoir has each cell at the potentials that favour it least, of those that the two crystals allow. A relaxation has settled once its forces are under 0.12 eV/Å and the next step promises under 0.03 eV, or once they are under 0.35 eV/Å and two steps have gained under 0.03 eV.", "check_against_measurements": {"summary": "The calculated electron barriers were compared with 84 published values, for cleanly laid metals and a few silicides on 16 semiconductors, and their difference between two semiconductors under one contact was 0.42 eV off (root mean square), or 0.38 eV without two partly finished cases. Diamond, SiC, GaN and ZnO were then set aside, as their barriers had been 0.6 to 1.2 eV off in separate checks of changing the contact, and on the other eleven it was 0.30 eV off, against 0.58 eV for predicting none, with barriers that were 0.16 eV too low on average, and nearly 0.4 eV on ZnS, ZnTe and CdTe. The difference between two contacts on one III–V crystal was worse than predicting none, and so was that between two nitrides or other such compounds on Si or Ge. On Ge, counting a later comparison, six of the seven contacts that were calculated under 0.35 eV measure 0.49 to 0.60. The ordered alloys, InAs, GaSb, AlSb, AlP, BP, BAs, BeTe, CdSe, the polar faces of CdS, compound contacts on any of these but Si and Ge, hole barriers, interface energies and the effect of changing the face are unchecked.", "properties": {"electron barrier": {"bar": "missed, with an error in a change of 0.42 eV, against a bar of 0.40 and 1.50 for predicting no change, once two partly finished cases are counted", "least_change_taken_as_resolved": "0.45 eV"}}, "failed": {"a barrier's change between two contacts on one III–V crystal": "an error in a change of 0.22 eV, against a bar of 0.40 and 0.17 for predicting no change", "a barrier's change between two nitrides or other such compounds on Si or Ge": "an error in a change of 0.36 eV, against a bar of 0.40 and 0.26 for predicting no change"}}, "notes": ["every interface is clean and at 0 K; the search lets the outer 3 to 4 Å of each crystal mix, which for a reactive metal can take up most or all of the contact, as that may be only 11 Å thick", "the search is short and can miss the lowest arrangement, and the barriers have no image lowering or band bending", "the k-mesh is shifted to leave out the zone's centre, so states at a band's very edge aren't sampled; a negative barrier means that the Fermi level lies in the band, and its size is rough", "VASP supplied the band edges' small steps from the k-mesh to the true extrema, and the spin–orbit shift"], "caution": "Some of these results are doubtful; see the notes after them.", "electron_barrier_eV": 1.2, "hole_barrier_eV": 1.04, "hse06_band_gap_eV": 2.23, "interface_energy_J_per_m2": -0.02, "interface_energy_with_no_reservoir_J_per_m2": 0.85, "values_are": "means over the cells", "cells_without_a_result": 0, "barrier_standard_error_eV": 0.3, "barrier_standard_error_is": "from the difference between a cell's two interfaces", "chemical_potentials_against_the_elements_eV": {"Ga": -0.53, "P": -0.53, "Hf": -0.84, "Si": -0.42}, "cells": [{"contact_face": "(010)", "contact_strains_percent": [-5.4, -5.7], "area_angstrom2": 59.4, "formula": "Ga32Hf20P38Si30", "electron_barrier_eV": 1.32, "hole_barrier_eV": 0.91, "interface_energy_J_per_m2": -0.45, "k_mesh": [4, 4, 1], "largest_force_eV_per_angstrom": 0.079, "relaxation_settled": true, "thickest_mixed_layer_angstrom": 0.0, "contact_atoms": 50, "contact_atoms_over_3.6_angstrom_from_the_semiconductors": 21, "structure_from_the_learned_potential": {"lattice_angstrom": [[7.707, 0.0, 0.0], [0.0, 7.707, 0.0], [-1.534, 3.082, 36.915]], "species": ["Si", "Si", "Si", "Si", "Si", "Si", "Si", "Si", "Si", "Si", "Hf", "Hf", "Hf", "Hf", "Hf", "P", "P", "P", "P", "P", "Ga", "Ga", "Ga", "Ga", "P", "P", "P", "P", "Ga", "Ga", "Ga", "Ga", "P", "P", "P", "P", "Ga", "Ga", "Ga", "Ga", "P", "P", "P", "P", "Ga", "Ga", "Ga", "Ga", "P", "P", "P", "P", "Ga", "Ga", "Ga", "Ga", "P", "P", "P", "P", "Ga", "Ga", "Ga", "Ga", "P", "P", "P", "P", "Ga", "Ga", "Ga", "Ga", "P", "P", "P", "P", "Ga", "Ga", "Ga", "Ga", "P", "P", "P", "P", "P", "Hf", "Hf", "Hf", "Hf", "Hf", "Si", "Si", "Si", "Si", "Si", "Si", "Si", "Si", "Si", "Si", "Hf", "Hf", "Hf", "Hf", "Hf", "Si", "Si", "Si", "Si", "Si", "Si", "Si", "Si", "Si", "Si", "Hf", "Hf", "Hf", "Hf", "Hf"], "cartesian_positions_angstrom": [[-0.003, 5.78, -13.936], [5.387, 6.543, -13.915], [2.315, 5.016, -13.916], [1.541, 2.706, -13.914], [3.082, 7.326, -13.918], [4.62, 4.234, -13.919], [6.161, 1.146, -13.913], [6.942, 3.459, -13.919], [0.761, 0.392, -13.919], [3.851, 1.925, -13.91], [6.166, 4.98, -11.771], [1.538, 6.573, -11.77], [3.077, 3.48, -11.742], [4.626, 0.366, -11.74], [-0.003, 1.924, -11.682], [5.372, 2.66, -10.799], [2.33, 1.189, -10.802], [0.77, 4.336, -10.778], [6.934, 7.22, -10.78], [3.85, 5.776, -10.514], [1.984, 5.491, -8.909], [5.722, 6.071, -8.909], [6.408, 2.103, -8.751], [1.302, 1.747, -8.748], [2.017, 3.663, -7.483], [5.692, 0.192, -7.483], [5.901, 4.055, -7.532], [1.808, 7.503, -7.527], [3.957, 3.844, -6.149], [3.754, 0.01, -6.148], [0.074, 3.89, -6.121], [-0.073, -0.036, -6.12], [3.854, 5.781, -4.769], [3.854, 1.927, -4.769], [0.0, 5.781, -4.769], [0.0, 1.927, -4.769], [5.781, 1.927, -3.406], [5.781, 5.781, -3.406], [1.927, 1.927, -3.406], [1.927, 5.781, -3.406], [5.781, 3.854, -2.044], [5.781, 0.0, -2.044], [1.927, 3.854, -2.044], [1.927, 0.0, -2.044], [0.0, 0.0, -0.681], [0.0, 3.854, -0.681], [3.854, 0.0, -0.681], [3.854, 3.854, -0.681], [0.0, 1.927, 0.681], [0.0, 5.781, 0.681], [3.854, 1.927, 0.681], [3.854, 5.781, 0.681], [1.927, 5.781, 2.044], [1.927, 1.927, 2.044], [5.781, 5.781, 2.044], [5.781, 1.927, 2.044], [1.927, 0.0, 3.406], [1.927, 3.854, 3.406], [5.781, 0.0, 3.406], [5.781, 3.854, 3.406], [3.854, 3.854, 4.769], [3.854, 0.0, 4.769], [7.708, 3.854, 4.769], [7.708, 0.0, 4.769], [3.853, 5.78, 6.08], [3.852, 1.927, 6.156], [7.708, 5.78, 6.157], [7.705, 1.926, 6.14], [5.725, 5.854, 7.475], [1.983, 5.709, 7.477], [1.912, 1.827, 7.523], [5.792, 2.032, 7.525], [5.966, 0.084, 8.844], [1.737, 3.771, 8.846], [2.131, 7.585, 8.892], [5.572, 3.98, 8.896], [0.176, 7.08, 10.109], [7.529, 4.487, 10.113], [4.142, 0.055, 10.275], [3.562, 3.79, 10.279], [3.862, 1.921, 11.88], [2.418, 5.005, 12.144], [5.302, 6.548, 12.144], [0.744, 0.402, 12.162], [6.979, 3.444, 12.166], [0.007, 5.776, 13.051], [6.159, 1.147, 13.108], [1.565, 2.697, 13.108], [3.062, 7.317, 13.138], [4.657, 4.236, 13.138], [0.006, 1.922, 15.275], [6.935, 7.32, 15.276], [0.786, 4.233, 15.276], [4.623, 0.386, 15.281], [3.097, 3.458, 15.281], [5.408, 2.692, 15.282], [2.314, 1.153, 15.282], [1.54, 6.538, 15.285], [6.18, 5.013, 15.285], [3.86, 5.777, 15.299], [5.405, 6.547, 17.444], [0.774, 0.379, 17.439], [6.948, 3.463, 17.438], [3.861, 1.921, 17.444], [2.318, 5.002, 17.443], [6.173, 1.154, 18.373], [1.547, 2.69, 18.368], [0.008, 5.775, 18.37], [4.633, 4.234, 18.364], [3.088, 7.317, 18.364], [4.628, 0.382, 19.911], [0.005, 1.93, 19.916], [6.17, 5.008, 19.909], [3.087, 3.468, 19.907], [1.549, 6.552, 19.911], [5.398, 2.698, 20.839], [0.776, 4.243, 20.844], [6.942, 7.32, 20.838], [3.859, 5.775, 20.843], [2.317, 1.156, 20.839]]}, "structure_relaxed_in_r2scan": {"lattice_angstrom": [[7.707, 0.0, 0.0], [0.0, 7.707, 0.0], [-1.535, 3.081, 36.915]], "species": ["Si", "Si", "Si", "Si", "Si", "Si", "Si", "Si", "Si", "Si", "Hf", "Hf", "Hf", "Hf", "Hf", "P", "P", "P", "P", "P", "Ga", "Ga", "Ga", "Ga", "P", "P", "P", "P", "Ga", "Ga", "Ga", "Ga", "P", "P", "P", "P", "Ga", "Ga", "Ga", "Ga", "P", "P", "P", "P", "Ga", "Ga", "Ga", "Ga", "P", "P", "P", "P", "Ga", "Ga", "Ga", "Ga", "P", "P", "P", "P", "Ga", "Ga", "Ga", "Ga", "P", "P", "P", "P", "Ga", "Ga", "Ga", "Ga", "P", "P", "P", "P", "Ga", "Ga", "Ga", "Ga", "P", "P", "P", "P", "P", "Hf", "Hf", "Hf", "Hf", "Hf", "Si", "Si", "Si", "Si", "Si", "Si", "Si", "Si", "Si", "Si", "Hf", "Hf", "Hf", "Hf", "Hf", "Si", "Si", "Si", "Si", "Si", "Si", "Si", "Si", "Si", "Si", "Hf", "Hf", "Hf", "Hf", "Hf"], "cartesian_positions_angstrom": [[-0.003, 5.78, -13.949], [5.384, 6.541, -13.931], [2.318, 5.018, -13.932], [1.544, 2.702, -13.936], [3.076, 7.323, -13.945], [4.626, 4.235, -13.946], [6.158, 1.149, -13.935], [6.941, 3.457, -13.93], [0.761, 0.394, -13.929], [3.851, 1.926, -13.934], [6.177, 4.974, -11.794], [1.525, 6.584, -11.794], [3.096, 3.484, -11.757], [4.606, 0.367, -11.756], [-0.003, 1.926, -11.708], [5.386, 2.639, -10.812], [2.316, 1.212, -10.813], [0.791, 4.344, -10.789], [6.911, 7.215, -10.79], [3.851, 5.779, -10.488], [1.966, 5.513, -8.911], [5.74, 6.045, -8.911], [6.394, 2.095, -8.767], [1.311, 1.757, -8.767], [2.011, 3.674, -7.489], [5.695, 0.177, -7.489], [5.904, 4.045, -7.524], [1.803, 7.515, -7.525], [3.95, 3.844, -6.154], [3.756, 0.01, -6.154], [0.077, 3.892, -6.121], [-0.077, -0.039, -6.121], [3.854, 5.781, -4.769], [3.854, 1.927, -4.769], [0.0, 5.781, -4.769], [0.0, 1.927, -4.769], [5.781, 1.927, -3.406], [5.781, 5.781, -3.406], [1.927, 1.927, -3.406], [1.927, 5.781, -3.406], [5.781, 3.854, -2.044], [5.781, 0.0, -2.044], [1.927, 3.854, -2.044], [1.927, 0.0, -2.044], [0.0, 0.0, -0.681], [0.0, 3.854, -0.681], [3.854, 0.0, -0.681], [3.854, 3.854, -0.681], [0.0, 1.927, 0.681], [0.0, 5.781, 0.681], [3.854, 1.927, 0.681], [3.854, 5.781, 0.681], [1.927, 5.781, 2.044], [1.927, 1.927, 2.044], [5.781, 5.781, 2.044], [5.781, 1.927, 2.044], [1.927, 0.0, 3.406], [1.927, 3.854, 3.406], [5.781, 0.0, 3.406], [5.781, 3.854, 3.406], [3.854, 3.854, 4.769], [3.854, 0.0, 4.769], [7.708, 3.854, 4.769], [7.708, 0.0, 4.769], [3.854, 5.781, 6.083], [3.855, 1.927, 6.159], [7.707, 5.78, 6.158], [7.707, 1.927, 6.138], [5.724, 5.856, 7.478], [1.984, 5.704, 7.476], [1.913, 1.829, 7.527], [5.795, 2.024, 7.529], [5.954, 0.08, 8.854], [1.754, 3.773, 8.852], [2.124, 7.58, 8.888], [5.585, 3.98, 8.891], [0.17, 7.086, 10.126], [7.54, 4.474, 10.126], [4.119, 0.04, 10.28], [3.59, 3.812, 10.28], [3.856, 1.925, 11.851], [2.422, 4.987, 12.155], [5.294, 6.57, 12.155], [0.714, 0.389, 12.171], [7.0, 3.46, 12.171], [0.004, 5.778, 13.074], [6.153, 1.171, 13.118], [1.561, 2.679, 13.118], [3.051, 7.304, 13.156], [4.665, 4.253, 13.158], [0.004, 1.925, 15.301], [6.936, 7.324, 15.295], [0.78, 4.233, 15.294], [4.619, 0.391, 15.298], [3.096, 3.458, 15.298], [5.404, 2.699, 15.306], [2.313, 1.15, 15.304], [1.534, 6.542, 15.296], [6.181, 5.015, 15.298], [3.858, 5.778, 15.313], [5.402, 6.551, 17.47], [0.772, 0.385, 17.476], [6.946, 3.466, 17.477], [3.856, 1.922, 17.477], [2.313, 5.006, 17.47], [6.17, 1.157, 18.374], [1.546, 2.692, 18.373], [0.006, 5.781, 18.378], [4.627, 4.236, 18.37], [3.086, 7.319, 18.372], [4.63, 0.382, 19.905], [0.004, 1.924, 19.908], [6.169, 5.007, 19.899], [3.084, 3.467, 19.904], [1.549, 6.549, 19.908], [5.398, 2.698, 20.809], [0.774, 4.242, 20.805], [6.941, 7.316, 20.811], [3.86, 5.772, 20.802], [2.317, 1.155, 20.801]]}}, {"contact_face": "(010)", "contact_strains_percent": [5.8, 5.4], "area_angstrom2": 59.4, "formula": "Ga32Hf20P36Si32", "electron_barrier_eV": 1.07, "hole_barrier_eV": 1.16, "interface_energy_J_per_m2": 0.41, "rough_electron_barriers_at_the_semiconductors_upper_and_lower_faces_from_the_field_in_its_middle_eV": [1.67, 0.48], "k_mesh": [4, 4, 1], "largest_force_eV_per_angstrom": 0.117, "relaxation_settled": true, "thickest_mixed_layer_angstrom": 0.0, "contact_atoms": 52, "contact_atoms_over_3.6_angstrom_from_the_semiconductors": 32, "structure_from_the_learned_potential": {"lattice_angstrom": [[7.707, 0.0, 0.0], [0.0, 7.707, 0.0], [0.012, -1.943, 38.683]], "species": ["Si", "Si", "Si", "Si", "Si", "Si", "Si", "Si", "Hf", "Hf", "Hf", "Hf", "P", "P", "P", "P", "Ga", "Ga", "Ga", "Ga", "P", "P", "P", "P", "Ga", "Ga", "Ga", "Ga", "P", "P", "P", "P", "Ga", "Ga", "Ga", "Ga", "P", "P", "P", "P", "Ga", "Ga", "Ga", "Ga", "P", "P", "P", "P", "Ga", "Ga", "Ga", "Ga", "P", "P", "P", "P", "Ga", "Ga", "Ga", "Ga", "P", "P", "P", "P", "Ga", "Ga", "Ga", "Ga", "P", "P", "P", "P", "Ga", "Ga", "Ga", "Ga", "P", "P", "P", "P", "Hf", "Hf", "Hf", "Hf", "Si", "Si", "Si", "Si", "Si", "Si", "Si", "Si", "Hf", "Hf", "Hf", "Hf", "Si", "Si", "Si", "Si", "Si", "Si", "Si", "Si", "Hf", "Hf", "Hf", "Hf", "Si", "Si", "Si", "Si", "Si", "Si", "Si", "Si", "Hf", "Hf", "Hf", "Hf"], "cartesian_positions_angstrom": [[3.845, 7.718, -13.413], [7.699, 7.718, -13.413], [7.699, 3.864, -13.413], [3.845, 3.864, -13.413], [5.768, 5.791, -13.404], [1.914, 1.937, -13.404], [1.914, 5.791, -13.404], [5.768, 1.937, -13.404], [1.919, 7.715, -11.394], [1.919, 3.861, -11.394], [5.773, 3.861, -11.394], [5.773, 7.715, -11.394], [0.0, 1.93, -10.4], [-0.0, 5.784, -10.4], [3.854, 1.93, -10.4], [3.854, 5.784, -10.4], [5.781, 1.927, -8.842], [1.927, 1.927, -8.842], [1.927, 5.781, -8.842], [5.781, 5.781, -8.842], [5.78, -0.001, -7.49], [1.928, -0.001, -7.49], [1.928, 3.853, -7.49], [5.78, 3.853, -7.49], [3.855, 3.855, -6.109], [3.855, 0.001, -6.108], [0.001, 3.855, -6.109], [0.001, 0.001, -6.109], [3.854, 5.781, -4.769], [3.854, 1.927, -4.769], [0.0, 5.781, -4.769], [0.0, 1.927, -4.769], [5.781, 1.927, -3.406], [5.781, 5.781, -3.406], [1.927, 1.927, -3.406], [1.927, 5.781, -3.406], [5.781, 3.854, -2.044], [5.781, 0.0, -2.044], [1.927, 3.854, -2.044], [1.927, 0.0, -2.044], [0.0, 0.0, -0.681], [0.0, 3.854, -0.681], [3.854, 0.0, -0.681], [3.854, 3.854, -0.681], [0.0, 1.927, 0.681], [0.0, 5.781, 0.681], [3.854, 1.927, 0.681], [3.854, 5.781, 0.681], [1.927, 5.781, 2.044], [1.927, 1.927, 2.044], [5.781, 5.781, 2.044], [5.781, 1.927, 2.044], [1.927, 0.0, 3.406], [1.927, 3.854, 3.406], [5.781, 0.0, 3.406], [5.781, 3.854, 3.406], [3.854, 3.854, 4.769], [3.854, 0.0, 4.769], [7.708, 3.854, 4.769], [7.708, 0.0, 4.769], [3.853, 5.78, 6.123], [3.853, 1.926, 6.123], [7.707, 5.78, 6.123], [7.707, 1.926, 6.123], [5.78, 1.928, 7.5], [1.927, 1.928, 7.5], [5.78, 5.781, 7.5], [1.927, 5.781, 7.5], [5.78, 7.708, 8.853], [5.78, 3.854, 8.853], [1.926, 3.854, 8.853], [1.926, 0.0, 8.853], [7.708, 7.707, 10.231], [3.854, 3.853, 10.231], [0.0, 3.853, 10.231], [3.854, 7.707, 10.231], [7.702, 5.78, 11.61], [3.848, 5.781, 11.611], [7.702, 1.927, 11.61], [3.848, 1.927, 11.611], [5.774, 5.772, 13.416], [1.92, 5.772, 13.416], [1.92, 1.918, 13.416], [5.774, 1.918, 13.416], [7.7, 7.697, 14.069], [3.847, 3.844, 14.069], [7.7, 3.844, 14.069], [3.847, 7.697, 14.069], [1.921, 7.697, 15.565], [5.775, 3.844, 15.565], [5.775, 7.697, 15.565], [1.921, 3.844, 15.565], [7.701, 5.77, 16.252], [3.847, 5.77, 16.252], [7.701, 1.916, 16.252], [3.847, 1.916, 16.252], [5.772, 5.774, 18.29], [5.772, 1.92, 18.29], [1.918, 5.774, 18.29], [1.918, 1.92, 18.29], [3.851, 7.7, 18.32], [3.851, 3.846, 18.32], [7.705, 7.7, 18.32], [7.705, 3.846, 18.32], [5.777, 7.697, 20.355], [5.777, 3.843, 20.355], [1.924, 7.697, 20.355], [1.924, 3.843, 20.355], [3.851, 5.77, 21.042], [3.851, 1.917, 21.042], [7.705, 5.77, 21.042], [7.705, 1.917, 21.042], [5.78, 5.771, 22.543], [5.78, 1.918, 22.543], [1.926, 5.771, 22.543], [1.926, 1.918, 22.543], [3.854, 3.844, 23.211], [3.854, 7.698, 23.211], [7.707, 3.844, 23.211], [7.707, 7.698, 23.211]]}, "structure_relaxed_in_r2scan": {"lattice_angstrom": [[7.707, 0.0, 0.0], [0.0, 7.707, 0.0], [-0.001, -1.944, 38.757]], "species": ["Si", "Si", "Si", "Si", "Si", "Si", "Si", "Si", "Hf", "Hf", "Hf", "Hf", "P", "P", "P", "P", "Ga", "Ga", "Ga", "Ga", "P", "P", "P", "P", "Ga", "Ga", "Ga", "Ga", "P", "P", "P", "P", "Ga", "Ga", "Ga", "Ga", "P", "P", "P", "P", "Ga", "Ga", "Ga", "Ga", "P", "P", "P", "P", "Ga", "Ga", "Ga", "Ga", "P", "P", "P", "P", "Ga", "Ga", "Ga", "Ga", "P", "P", "P", "P", "Ga", "Ga", "Ga", "Ga", "P", "P", "P", "P", "Ga", "Ga", "Ga", "Ga", "P", "P", "P", "P", "Hf", "Hf", "Hf", "Hf", "Si", "Si", "Si", "Si", "Si", "Si", "Si", "Si", "Hf", "Hf", "Hf", "Hf", "Si", "Si", "Si", "Si", "Si", "Si", "Si", "Si", "Hf", "Hf", "Hf", "Hf", "Si", "Si", "Si", "Si", "Si", "Si", "Si", "Si", "Hf", "Hf", "Hf", "Hf"], "cartesian_positions_angstrom": [[3.852, 7.716, -13.438], [7.705, 7.716, -13.438], [7.705, 3.862, -13.438], [3.852, 3.862, -13.438], [5.776, 5.788, -13.428], [1.922, 1.934, -13.428], [1.922, 5.788, -13.428], [5.776, 1.934, -13.428], [1.923, 7.714, -11.447], [1.923, 3.861, -11.447], [5.777, 3.861, -11.447], [5.777, 7.714, -11.447], [0.002, 1.933, -10.426], [0.002, 5.786, -10.426], [3.856, 1.932, -10.426], [3.856, 5.786, -10.426], [5.783, 1.929, -8.874], [1.93, 1.929, -8.874], [1.93, 5.783, -8.874], [5.783, 5.783, -8.874], [5.782, 0.002, -7.499], [1.928, 0.002, -7.499], [1.928, 3.856, -7.499], [5.782, 3.856, -7.499], [3.855, 3.854, -6.127], [3.855, 0.0, -6.127], [0.002, 3.854, -6.127], [0.002, 0.0, -6.126], [3.854, 5.781, -4.769], [3.854, 1.927, -4.769], [0.0, 5.781, -4.769], [0.0, 1.927, -4.769], [5.781, 1.927, -3.406], [5.781, 5.781, -3.406], [1.927, 1.927, -3.406], [1.927, 5.781, -3.406], [5.781, 3.854, -2.044], [5.781, 0.0, -2.044], [1.927, 3.854, -2.044], [1.927, 0.0, -2.044], [0.0, 0.0, -0.681], [0.0, 3.854, -0.681], [3.854, 0.0, -0.681], [3.854, 3.854, -0.681], [0.0, 1.927, 0.681], [0.0, 5.781, 0.681], [3.854, 1.927, 0.681], [3.854, 5.781, 0.681], [1.927, 5.781, 2.044], [1.927, 1.927, 2.044], [5.781, 5.781, 2.044], [5.781, 1.927, 2.044], [1.927, 0.0, 3.406], [1.927, 3.854, 3.406], [5.781, 0.0, 3.406], [5.781, 3.854, 3.406], [3.854, 3.854, 4.769], [3.854, 0.0, 4.769], [7.708, 3.854, 4.769], [7.708, 0.0, 4.769], [3.853, 5.781, 6.129], [3.853, 1.927, 6.129], [7.707, 5.78, 6.129], [7.707, 1.927, 6.129], [5.78, 1.926, 7.505], [1.926, 1.926, 7.505], [5.78, 5.779, 7.505], [1.926, 5.779, 7.505], [5.78, 7.706, 8.865], [5.78, 3.852, 8.865], [1.926, 3.852, 8.865], [1.926, -0.001, 8.865], [7.706, 7.705, 10.24], [3.853, 3.851, 10.24], [-0.001, 3.851, 10.24], [3.853, 7.705, 10.24], [7.706, 5.778, 11.614], [3.852, 5.778, 11.614], [7.706, 1.924, 11.614], [3.852, 1.924, 11.614], [5.778, 5.771, 13.42], [1.925, 5.771, 13.42], [1.925, 1.917, 13.42], [5.778, 1.917, 13.42], [7.705, 7.698, 14.025], [3.851, 3.844, 14.025], [7.705, 3.844, 14.025], [3.851, 7.698, 14.025], [1.924, 7.698, 15.582], [5.777, 3.844, 15.582], [5.777, 7.698, 15.582], [1.924, 3.844, 15.582], [7.704, 5.772, 16.228], [3.85, 5.772, 16.228], [7.704, 1.918, 16.228], [3.85, 1.918, 16.228], [5.776, 5.772, 18.298], [5.776, 1.918, 18.298], [1.923, 5.772, 18.298], [1.923, 1.918, 18.298], [3.852, 7.699, 18.301], [3.852, 3.845, 18.301], [7.706, 7.699, 18.301], [7.706, 3.845, 18.301], [5.778, 7.698, 20.354], [5.778, 3.844, 20.354], [1.924, 7.698, 20.354], [1.924, 3.844, 20.354], [3.852, 5.771, 21.029], [3.852, 1.917, 21.029], [7.705, 5.771, 21.029], [7.705, 1.917, 21.029], [5.778, 5.771, 22.596], [5.778, 1.918, 22.596], [1.924, 5.771, 22.596], [1.924, 1.918, 22.596], [3.851, 3.844, 23.24], [3.851, 7.698, 23.24], [7.705, 3.844, 23.24], [7.705, 7.698, 23.24]]}}], "notes_on_the_results": {"notes": ["in cells 1 and 2 the two interfaces together are rich in the semiconductor's anions, as the search could choose among a face's endings and add atoms; a real contact with fewer to draw on could have another barrier", "a negative interface energy may mean that the two crystals gain by reacting, or may come from where a free chemical potential was put in its range. The barrier is that of the arrangements found, and another search could give a different one", "the search could add or remove atoms at the chemical potentials given, as if from a reservoir, and the interface energy includes what that gained; had the two crystals been their only source, with pure elements left over, the same cells would give 0.85 J/m², or less if those elements reacted in turn"]}, "run_times": ["structure search with the learned potential PET-MAD, 4 runs (112 to 153 atoms): 410 to 771 s each on 16 vCPUs (AMD EPYC, Intel Xeon).", "r²SCAN relaxation in our DFT code, 2 runs (120 atoms): 69 to 78 s each on 16 vCPUs (AMD EPYC).", "r²SCAN single point in our DFT code (120 atoms): 422 s on 16 vCPUs (AMD EPYC).", "r²SCAN single point in our DFT code (120 atoms): 120 s on 16 vCPUs (AMD EPYC)."]}